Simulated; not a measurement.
{"formula": "AgCrTeO6", "space_group": "Cc", "property": "Bader charges", "method": {"name": "r²SCAN, with Bader's analysis of the density", "program": "our DFT code", "known_error": "In our tests on over 100 crystals, our DFT code's and VASP's mean charges of an element differed by 0.01 e in the median, and by about 0.3 e at most, in perchlorates, where our DFT code's match a calculation with all the electrons."}, "notes": ["Sites are numbered by element in the order of the structure's list, and are given only where an element's atoms differ by 0.05 e or more.", "A Bader charge is not an oxidation state: in a salt it's usually smaller, and in an alloy it also counts how the atoms share the space.", "Our own script averages the atoms' charges, and gives any maximum of the density on a bond between two like atoms of a non-metal or metalloid to those atoms.", "The values leave out spin–orbit coupling.", "The remaining notes are on the crystal's structure and ground state.", "r²SCAN can choose the wrong magnetic order, or give one to a crystal that really has none."], "caution": "The crystal's structure or ground state is in some doubt; see the notes after the results.", "values": {"mean_charges_e": {"Ag": 1.13, "Cr": 2.07, "Te": 3.38, "O": -1.1}, "charges_of_unlike_sites_e": {"O1": -1.12, "O2": -1.12, "O3": -1.07, "O4": -1.1, "O5": -1.07, "O6": -1.11}, "mean_basin_volumes_Å3": {"Ag": 15.7, "Cr": 6.8, "Te": 8.7, "O": 12.8}}, "structure": {"cell": {"a": 5.096, "b": 8.84, "c": 9.589, "beta": 93.42}, "sites": [["Ag", "4a", 0, 0.0018, 0], ["Cr", "4a", 0.0032, 0.3528, 0.2467], ["Te", "4a", 0.002, 0.3062, 0.7463], ["O", "4a", 0.1439, 0.4751, 0.8529], ["O", "4a", 0.1941, 0.1589, 0.8593], ["O", "4a", 0.1941, 0.2186, 0.354], ["O", "4a", 0.3037, 0.3389, 0.1313], ["O", "4a", 0.3068, 0.2781, 0.6369], ["O", "4a", 0.362, 0.0254, 0.1374]], "relaxed_in": "r²SCAN", "starting_structure": "a calculated one from the Open Quantum Materials Database"}, "ground_state": {"method": "r²SCAN", "program": "our DFT code", "energy_above_hull_meV_per_atom": 59, "magnetic_order": "antiferromagnetic"}, "notes_on_the_results": {"notes": ["The remaining notes are on the crystal's structure and ground state.", "The crystal's relaxation began in space group P-31c with 18 atoms in the primitive cell, and didn't keep that symmetry.", "Without a U, the gap in r²SCAN of a compound with moments on an open d shell can be several times too narrow."]}, "run_times": {"this_property": ["Our DFT code, r²SCAN single point with Bader charges (18 atoms, 180 k-points, spin-polarised): 89 s on 16 vCPUs (AMD EPYC)."]}}